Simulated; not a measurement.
{"formula": "TmZn", "space_group": "Pm-3m", "property": "the thermal expansion, the Grüneisen parameter, and the volume and bulk modulus when warm", "method": {"name": "quasi-harmonic phonons, starting from the crystal as relaxed in r²SCAN", "program": "The DFT code; the learned potential PET-OMat", "settings": {"functional": "r2SCAN", "axes": false}, "run_in": "r²SCAN", "by_quantity": ["bulk modulus: r²SCAN, Reuss's bound at 300 K", "Grüneisen parameter, linear thermal expansion: r²SCAN, quasi-harmonic to first order, at 300 K", "heat capacity: r²SCAN, quasi-harmonic to first order, at constant pressure, with the electrons' part, if any, at 300 K", "mean linear thermal expansion: r²SCAN, quasi-harmonic to first order"], "in_general": "Phonons at a few wavevectors are calculated with the crystal pulled and pushed, after relaxing it in the chosen functional. Grüneisen's relation gives the expansion, at the volume of 0 K. Further anharmonicity and magnetic disorder are left out. For 50 simple crystals at 300 K, PBEsol and r²SCAN were typically 5–10% off measurement, and one time in ten a quarter off (Adachi, 2009; Corruccini and Gniewek, 1961; others). The DFT code gives the forces and stresses. Our own scripts take the compliance and the phonons by finite differences, and sum over the modes. Learned potentials, on structures that they relaxed, usually guide the choice of wavevectors and swelling.", "caveats": ["Learned potentials only chose its wavevectors and screened its stability.", "Here the full approximation takes each frequency as a straight line in the strain. In our test on seven cubic crystals, a fifth to a third of its rise over the first-order value came from that simplification.", "This first-order formula was chosen here over the full quasi-harmonic one because it matched measured expansions better, and this crystal may have been among those compared.", "Our PAW files hold the 4f electrons of Tm in the core, as those of a trivalent ion, so its 4f moments and levels are left out unless a method treats that shell by name."]}, "values": {"mean_linear_thermal_expansion_at_300_K_by_r²SCAN_in_10⁻⁶/K": 11.2, "mean_linear_thermal_expansion_from_300_to_1000_K_by_r²SCAN_in_10⁻⁶/K": 11.3, "mean_Grüneisen_parameter_at_300_K_by_r²SCAN": 1.23, "thermal_pressure_coefficient_at_300_K_by_r²SCAN_in_MPa/K": 2.39, "Reuss_bulk_modulus_at_300_K_by_r²SCAN_in_GPa": "69.5 (and 72.0 at 0 K without vibrations)", "heat_capacity_at_constant_pressure_at_300_K_by_r²SCAN_in_J/(K·mol_of_atoms)": 25.2, "volume_at_300_K_with_vibrations_by_r²SCAN_in_Å³_per_atom": "21.45 (and 21.23 without them)", "mean_linear_thermal_expansion_at_300_K_in_the_full_quasi-harmonic_approximation_by_r²SCAN_in_10⁻⁶/K": 11.8, "share_of_the_positive_part_of_the_expansion_at_300_K_that_modes_with_a_negative_Grüneisen_parameter_cancel_by_r²SCAN_in_%": 0}, "structure": {"cell": {"a": 3.489}, "sites": [["Tm", "1a", 0, 0, 0], ["Zn", "1b", 0.5, 0.5, 0.5]], "relaxed_in": "r²SCAN", "starting_structure": "a measured one from the Crystallography Open Database"}, "notes_on_the_results": {"notes": ["Thermal expansion, quasi-harmonic to first order, in the DFT code with r²SCAN. The phonons are frozen waves at 4 special wavevectors, in supercells of up to 16 atoms, with the crystal pulled and pushed by up to 0.8%. As a check, a set that samples the zone more coarsely (4 special wavevectors, in supercells of up to 12 atoms) gives a mean coefficient of 10.7 × 10⁻⁶/K and a mean Grüneisen parameter of 1.18. Both sets were chosen by the learned potential PET-OMat, which gives 14.3 × 10⁻⁶/K for the mean coefficient, on a structure that the potential relaxed and DFT didn't.", "At 300 K the mean linear coefficient is 11.2 × 10⁻⁶/K. The mean coefficient is 9.2 at 100 K, 10.8 at 200 K, 11.3 at 400 K, 11.3 at 500 K, 11.3 at 700 K, 11.3 at 1000 K and 11.2 at 1300 K, and averages 11.3 from 300 to 1000 K. The modes and the stiffness are kept as at 0 K, so a real crystal's coefficient usually rises further when hot.", "At 300 K the coefficient is the mean Grüneisen parameter, 1.23, times the heat capacity, 1.94 J/(K cm³), over three times the bulk modulus, 71.3 GPa by Reuss's bound, all at the volume that zero-point motion gives at 0 K. The first two multiply to the thermal pressure coefficient, by which the pressure rises at fixed volume: 2.39 MPa/K. The full quasi-harmonic approximation, which lets the crystal soften as it swells, gives 11.8 × 10⁻⁶/K, which is no surer. Here the full approximation takes each frequency as a straight line in the strain. In our test on seven cubic crystals, a fifth to a third of its rise over the first-order value came from that simplification.", "The lowest third of the modes, at 63 cm⁻¹ on average and with 74% of their kinetic energy on Tm, have a Grüneisen parameter of 0.68, and add 2.0 × 10⁻⁶/K to the mean coefficient. For the middle third (109 cm⁻¹, 54% on Zn) those are 1.39 and 4.1, and for the highest (136 cm⁻¹, 69% on Zn) 1.74 and 5.1. In the coarser set of wavevectors the parameters differ from these by up to 0.17, and the frequencies by up to 3%. The electrons add −0.1 × 10⁻⁶/K to the mean coefficient. Modes with a negative Grüneisen parameter cancel under 1% of what the rest adds. In the coarser set that share is 3%.", "Zero-point motion changes the static crystal's volume by +0.29%, and warming to 300 K by a further +0.78%, which makes 21.45 Å³ per atom. That takes the bulk modulus from the static crystal's 72.0 GPa to 69.5. The heat capacity at 300 K is 24.9 J/(K·mol of atoms) at constant volume, and 25.2 at constant pressure. Of each, 0.5 is the electrons'.", "The calculated modes' frequencies follow, in cm⁻¹ at the volume of 0 K, with each one's Grüneisen parameter under an even pressure in brackets. At q = (1/8, 1/8, 1/8), which stands for 12.5% of the zone: 2 × 40 (0.78), 71 (1.51), 131 (1.64), 2 × 139 (1.81). At q = (3/8, 1/8, 1/8), which stands for 37.5% of the zone: 57 (0.61), 79 (1.34), 96 (1.23), 121 (1.55), 130 (1.69), 139 (1.71). At q = (3/8, 3/8, 1/8), which stands for 37.5% of the zone: 58 (0.43), 63 (−0.03), 84 (1.05), 127 (1.66), 134 (1.77), 144 (1.76). At q = (3/8, 3/8, 3/8), which stands for 12.5% of the zone: 82 (0.74), 2 × 99 (1.26), 2 × 128 (1.66), 134 (1.71). Here q is in the reciprocal axes of the conventional cell.", "In DFT the crystal is stable at the wavevectors that were calculated, near the volume that zero-point motion gives it, and hasn't been tested elsewhere. The electrons are smeared by 0.25 eV, which can hide an instability that comes from states near the Fermi level. The crystal is stable throughout the zone in the learned potential PET-OMat, on a structure that the potential relaxed and DFT didn't. Left out are defects, melting and other changes of phase, and any anharmonicity beyond the modes' shift with strain. Tm keeps one valence at every temperature here, though in some real metals that changes, and the volume with it."]}, "run_times": {"this_calculation": ["The learned potential PET-OMat, relaxation, and quasi-harmonic phonons in supercells (2-atom unit cell): 20 s on 4 vCPUs (Intel Xeon).", "r²SCAN single point, 8 runs: from 6 s (2 atoms, 5,324 k-points) to 35 s (4 atoms, 7×7×7 k-mesh) on 4 vCPUs (Intel Xeon), summing to 1.9 min.", "r²SCAN single point, 18 runs: from 15 s (12 atoms, 120 k-points) to 39 s (16 atoms, 84 k-points) on 16 vCPUs, summing to 6.7 min.", "Together these used 1.9 vCPU-hours."]}}